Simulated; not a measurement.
{"formula": "Ba2Ca3InAl5", "space_group": "P-6m2", "property": "orbital make-up of the electronic states", "method": {"name": "r²SCAN, with Löwdin's projections of the states", "program": "our DFT code", "known_error": "In our tests on 61 crystals, our DFT code and VASP agreed within 0.05 eV on a centre and 1 point on a share nine times in ten, but another choice of orbitals often changes a share by 10 to 60% of itself, and typically moves a centre by 0.1 eV, or by 0.3 for an early metal's d and 0.7 for a metal's p."}, "notes": ["Our DFT code projects the states on free atoms' orbitals, made orthogonal by Löwdin's method, and our own script averages over energy, so counts and shares are approximate.", "A shell's centre is the mean energy of the middle 80% of its filled states, over all its element's atoms, and its marks are the means around their 10% and 90% points. Its count includes its share of the bonds, so a formally empty shell has one too.", "Energies are from the Fermi level, and states are counted down to −17 eV. A shell may have gaps between its marks, so its centre is a mean and needn't be a level. Weight in a distant band can pull a mark far out, and the centre too.", "Densities of states are of both spins, and are converged to about 5%, except beside narrow peaks and in dips. Those at the Fermi level are averaged over about 0.1 eV, so beside a steep edge they take in its tail.", "The rest of the states lies in shells that aren't named, such as most elements' outer s, or in no orbital, as between the atoms. Most metals' empty p shells aren't projected on, so their neighbours' counts and shares take in part of that weight.", "The empty d shells of Ba and Ca are projected on for the shares, and not for the counts.", "The d shells of Ba and Ca are wide enough to take in part of the neighbours' states, so their weight at the Fermi level can be too high.", "These states are calculated without spin–orbit coupling, which would split Ba 5p and In 5p."], "values": {"filled_shells": {"Ba 5p": {"electrons_per_atom": 6.0, "centre_eV": -13.95, "lower_mark_eV": -14.1, "upper_mark_eV": -13.8}, "In 5s": {"electrons_per_atom": 1.6, "centre_eV": -4.87, "lower_mark_eV": -5.2, "upper_mark_eV": -3.6}, "In 5p": {"electrons_per_atom": 3.4, "centre_eV": -0.67, "lower_mark_eV": -2.0, "upper_mark_eV": -0.1}, "Al 3p": {"electrons_per_atom": 2.6, "centre_eV": -2.49, "lower_mark_eV": -6.4, "upper_mark_eV": -0.6}}, "states_at_the_fermi_level_per_eV_per_atom": 0.52, "mean_states_per_eV_per_atom_in_ranges_from_the_fermi_level": {"−1.5 to 0 eV": 0.62, "−0.3 to 0 eV": 0.72, "0 to 0.3 eV": 0.42, "0 to 1.5 eV": 0.53}, "shares_at_the_fermi_level_percent": {"Al 3p": 30, "In 5p": 24, "Ca 3d": 20, "Ba 5d": 16, "the rest": 10}, "states_at_the_fermi_level_per_eV_per_atom_of_its_element": {"Ba 5d": 0.46, "Ca 3d": 0.37, "In 5s": 0.017, "In 5p": 1.38, "Al 3p": 0.34}}, "structure": {"cell": {"a": 5.77, "c": 10.803}, "sites": [["Ba", "2g", 0, 0, 0.1915], ["Ca", "1c", "1/3", "2/3", 0], ["Ca", "2i", "2/3", "1/3", 0.3357], ["In", "1e", "2/3", "1/3", 0], ["Al", "2h", "1/3", "2/3", 0.3065], ["Al", "3k", 0.1618, 0.8382, 0.5]], "relaxed_in": "r²SCAN", "starting_structure": "a calculated one from the Open Quantum Materials Database"}, "ground_state": {"method": "r²SCAN", "program": "our DFT code", "energy_above_hull_meV_per_atom": 9, "magnetic_order": "none"}, "notes_on_the_results": {"notes": ["Within 1.5 eV of the Fermi level the density of states, per eV and atom and averaged over about 0.1 eV, is highest (0.83) at −1.30 eV. It stays above half of that from −1.78 to −0.83 eV, which reaches beyond those 1.5 eV. Within 1.5 eV of the Fermi level it is lowest (0.21) at +0.50 eV."]}, "run_times": {"this_property": ["Our DFT code, r²SCAN single point with density of states, 2 runs (11 atoms, 196 k-points, 1,014-point k-mesh for the density of states): 25 to 28 s each on 16 vCPUs (AMD EPYC).", "Of these, the runs added for the analysis of the shells (methods run: r²SCAN) used 7.5 vCPU-minutes.", "Of these, the runs added for the analysis of the Fermi level (methods run: r²SCAN) used 6.7 vCPU-minutes.", "A calculation may also rest on runs that weren't added for it."]}}